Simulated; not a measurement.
{"formula": "Ba2ZnGeO", "space_group": "P2_1/m", "property": "phonon spectrum", "method": {"name": "harmonic phonons by finite displacements in r²SCAN+rVV10", "program": "The DFT code for the forces and phonopy 4.13 for the interpolation, with our own scripts for the force constants and sums", "known_error": "In our tests of r²SCAN on insulators without moments, the highest optical frequency at Γ, without any longitudinal shift, was typically 1.3% from the measured one (91 crystals) and the entropy at 298 K 1.2% (62), with nine in ten within about 6 and 4%, but one soft polar mode was 30% too low."}, "notes": ["The force constants are from frozen waves at 8 distinct wavevectors, on a superlattice that is at least 8 Å across.", "The LO–TO splitting is from Born charges and ε∞ found by perturbation theory with r²SCAN.", "The optical frequencies at Γ are without the shift of the longitudinal modes.", "On a superlattice under 10 Å across the displacements may be off by 5% or more, since it has few of the long waves on which they rest.", "The sums over the modes are given whether or not the crystal survives to each temperature, and leave out anharmonicity and thermal expansion.", "An instability between the calculated wavevectors could be missed, as could a weak one to a uniform strain.", "The Debye temperature is that of a Debye spectrum with the same mean frequency, and can lie far from the usual one, which rests on the sound waves.", "The dispersion's lines are in the reciprocal axes of the conventional cell, and run from Γ up to the wave that doubles the primitive cell. A point with * is interpolated, which is least sure for the lowest branches, and can make a real mode imaginary. At ζ = 0 the longitudinal modes have their shift for that direction. On a superlattice under 10 Å across, a low mode with * can be off by half or more, as one was in our test of HfVGe.", "Wavevectors q are in the reciprocal axes of the conventional cell.", "The remaining notes are on the crystal's structure and ground state.", "The gap of an oxide of Zn, Cd, In or tetravalent Sn in r²SCAN+rVV10 is often half the real one."], "values": {"has_imaginary_modes": false, "highest_frequency_cm-1": 446, "optical_frequencies_at_gamma_cm-1": [56, 57, 61, 70, 72, 75, 76, 85, 88, 88, 94, 110, 116, 118, 126, 130, 142, 178, 184, 194, 198, 199, 200, 223, 229, 382, 393], "highest_longitudinal_frequency_at_gamma_cm-1": 446, "frequencies_at_zone_boundary_cm-1": {"q = (0, 0, 1/2)": [36, 37, 39, 46, 60, 65, 67, 69, 74, 81, 88, 90, 90, 105, 108, 111, 119, 129, 141, 146, 180, 186, 192, 197, 218, 225, 226, 227, 392, 392], "q = (1/2, 0, 1/2)": [36, 37, 46, 52, 59, 59, 63, 73, 85, 88, 89, 92, 93, 109, 111, 113, 127, 127, 128, 135, 180, 188, 192, 195, 204, 209, 226, 227, 414, 415], "q = (1/2, 0, 0)": [38, 44, 46, 57, 60, 61, 64, 67, 70, 87, 89, 89, 94, 99, 100, 119, 122, 123, 133, 141, 179, 187, 189, 196, 200, 208, 224, 229, 415, 418], "q = (0, 1/2, 1/2)": [57, 57, 68, 68, 81, 81, 84, 84, 86, 86, 89, 89, 100, 100, 107, 107, 121, 121, 142, 142, 168, 168, 200, 200, 218, 218, 239, 239, 382, 382], "q = (0, 1/2, 0)": [61, 61, 67, 67, 74, 74, 83, 83, 91, 91, 94, 94, 97, 97, 105, 105, 120, 120, 141, 141, 169, 169, 200, 200, 214, 214, 239, 239, 383, 383], "q = (1/2, 1/2, 1/2)": [63, 63, 64, 64, 72, 72, 77, 77, 90, 90, 93, 93, 100, 100, 106, 106, 116, 116, 145, 145, 173, 173, 202, 202, 218, 218, 228, 228, 377, 377], "q = (1/2, 1/2, 0)": [64, 64, 68, 68, 68, 68, 78, 78, 86, 86, 90, 90, 101, 101, 110, 110, 118, 118, 145, 145, 172, 172, 203, 203, 210, 210, 234, 234, 377, 377]}, "dispersion_cm-1": {"(ζ, 0, 0)": {"ζ = 0": [0, 0, 0, 56, 57, 61, 70, 72, 76, 76, 85, 88, 89, 94, 111, 116, 126, 129, 142, 145, 178, 184, 194, 199, 199, 200, 223, 229, 393, 446], "ζ = 1/4*": [24, 27, 47, 53, 58, 64, 65, 68, 71, 78, 87, 90, 90, 94, 109, 118, 121, 128, 139, 142, 178, 186, 191, 197, 199, 205, 224, 229, 399, 437], "ζ = 1/2": [38, 44, 46, 57, 60, 61, 64, 67, 70, 87, 89, 89, 94, 99, 100, 119, 122, 123, 133, 141, 179, 187, 189, 196, 200, 208, 224, 229, 415, 418]}, "(0, ζ, 0)": {"ζ = 0": [0, 0, 0, 56, 57, 61, 70, 72, 75, 76, 88, 89, 94, 106, 110, 116, 118, 126, 130, 142, 184, 194, 198, 199, 200, 202, 229, 251, 382, 393], "ζ = 1/4*": [40, 52, 56, 63, 64, 70, 73, 74, 79, 85, 93, 93, 96, 102, 113, 119, 120, 123, 132, 135, 173, 180, 192, 193, 213, 214, 232, 249, 381, 384], "ζ = 1/2": [61, 61, 67, 67, 74, 74, 83, 83, 91, 91, 94, 94, 97, 97, 105, 105, 120, 120, 141, 141, 169, 169, 200, 200, 214, 214, 239, 239, 383, 383]}, "(0, 0, ζ)": {"ζ = 0": [0, 0, 0, 56, 57, 61, 70, 72, 76, 77, 85, 88, 94, 107, 116, 116, 126, 129, 135, 142, 178, 184, 194, 199, 199, 223, 229, 245, 390, 393], "ζ = 1/4*": [21, 21, 35, 49, 56, 59, 69, 71, 75, 83, 86, 89, 93, 105, 111, 115, 119, 131, 138, 144, 179, 185, 193, 197, 207, 224, 228, 238, 390, 393], "ζ = 1/2": [36, 37, 39, 46, 60, 65, 67, 69, 74, 81, 88, 90, 90, 105, 108, 111, 119, 129, 141, 146, 180, 186, 192, 197, 218, 225, 226, 227, 392, 392]}}, "density_of_states": {"bin_width_cm-1": 25, "percent_of_modes": [0, 4, 19, 20, 16, 7, 3, 10, 7, 7, 0, 0, 0, 0, 0, 6, 1, 0]}, "mean_frequency_cm-1": 140, "mean_frequency_by_element_cm-1": {"Ba": 84, "Zn": 153, "Ge": 132, "O": 246}, "debye_temperature_of_the_mean_frequency_K": 268, "widest_gap_cm-1": 122, "branch_groups": [{"branches": 20, "range_cm-1": [0, 146], "kinetic_energy_percent": {"Ba": 59, "Ge": 21, "Zn": 17}}, {"branches": 8, "range_cm-1": [165, 251], "kinetic_energy_percent": {"O": 43, "Zn": 31, "Ge": 22}}, {"branches": 2, "range_cm-1": [373, 446], "kinetic_energy_percent": {"O": 92}}], "zero_point_energy_meV_per_atom": 26.0, "vibrational_free_energy_meV_per_atom": {"50 K": 25, "100 K": 19, "200 K": -5, "298 K": -41, "600 K": -195, "1000 K": -457}, "vibrational_entropy_J_per_K_mol_atoms": {"50 K": 6.1, "100 K": 16.1, "200 K": 30.3, "298 K": 39.6, "600 K": 56.6, "1000 K": 69.2}, "isochoric_heat_capacity_J_per_K_mol_atoms": {"50 K": 10.6, "100 K": 18.0, "200 K": 22.5, "298 K": 23.7, "600 K": 24.6, "1000 K": 24.8}, "isochoric_specific_heat_at_298_K_J_per_g_K": 0.277, "mean_on_site_force_constant_N_per_m": {"Ba": 66, "Zn": 108, "Ge": 90, "O": 67}, "rms_displacement_along_one_axis_at_298_K_Å": {"Ba": 0.107, "Zn": 0.101, "Ge": 0.105, "O": 0.127}, "rms_displacement_along_one_axis_at_0_K_Å": {"Ba": 0.041, "Zn": 0.046, "Ge": 0.046, "O": 0.073}, "rms_displacement_by_axis_at_298_K_Å": {"Ba": {"a": 0.1, "b": 0.114, "c": 0.108}, "Zn": {"a": 0.096, "b": 0.096, "c": 0.113}, "Ge": {"a": 0.104, "b": 0.087, "c": 0.124}, "O": {"a": 0.101, "b": 0.129, "c": 0.153}}}, "structure": {"cell": {"a": 7.112, "b": 4.268, "c": 8.942, "beta": 108.22}, "sites": [["Ba", "2e", 0.1951, 0.25, 0.3864], ["Ba", "2e", 0.2118, 0.25, 0.9636], ["Zn", "2e", 0.5296, 0.25, 0.7511], ["Ge", "2e", 0.653, 0.25, 0.2947], ["O", "2e", 0.8272, 0.25, 0.8352]], "relaxed_in": "r²SCAN+rVV10", "starting_structure": "a calculated one from the Alexandria database"}, "ground_state": {"method": "r²SCAN+rVV10", "program": "dft", "energy_above_hull_meV_per_atom": 92, "magnetic_order": "none"}, "notes_on_the_results": {"notes": ["The zone's boundary is listed only where a wave doubles the cell. The softest mode there has 61% of its kinetic energy on Ba, 19% on Zn and 16% on Ge, and moves the atoms mostly along a."]}, "run_times": {"this_property": ["r²SCAN+rVV10 single point, 83 runs: from 13 s (10 atoms, 256 k-points) to 2.2 min (20 atoms, 128 k-points) on 16 vCPUs, summing to 80 min.", "r²SCAN DFPT permittivity and Born charges with their ground state (10 atoms, 144 k-points, further k-points of its own for the field's response): 5.4 min on 16 vCPUs (Intel Xeon).", "phonopy, phonon spectrum and thermal properties from given force constants (10 atoms): 3 s on 4 vCPUs (AMD EPYC).", "phonopy, phonon density of states from given force constants (10 atoms): 2 s on 4 vCPUs (AMD EPYC).", "phonopy, phonon dispersion from given force constants (10 atoms): 2 s on 4 vCPUs (AMD EPYC).", "Together these used 23 vCPU-hours."]}}